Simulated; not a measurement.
{"formula": "YNiSi3", "space_group": "Cmmm", "property": "surface energy and work function", "of": {"face": "(1 3 1)", "termination": "NiSi3, with 2 Y at 0.43 Å beneath it as cut"}, "method": {"name": "r²SCAN on a slab", "program": "dft", "known_error": "In our r²SCAN tests, work functions were 0.2 eV too low on average and up to 0.7 (37 faces of 16 crystals), and five elements' mean surface energies within 21% of measurement; compounds' are untested."}, "notes": ["The slab has no spin, so any moment that Ni would take up at the face is left out.", "The surface stress is rough: in our test on one face of a metal, it went from 0.8 to 1.9 N/m with the mesh and the thickness.", "The cut breaks 15.9 Y–Si (2.97 to 3.09 Å), 6.4 Ni–Si (2.26 to 2.27 Å), 6.4 Y–Ni (3.05 Å) and 1.6 Si–Si (2.39 Å) bonds per nm², for the two new faces together.", "The slab is bare and stoichiometric. A learned potential (PET-OMat) chose its cut and starting positions, from which r²SCAN relaxed it. A reconstruction may have been missed, and no other thickness was tried."], "values": {"surface_energy_J_per_m2": 1.39, "work_function_eV": 4.0, "tensile_surface_stress_averaged_over_directions_N_per_m": -0.4, "outer_atoms_move_out_from_slab_middle_A": {"Si": {"least": -0.48, "greatest": -0.01}, "Ni": -0.29}}, "structure": {"cell": {"a": 3.925, "b": 20.932, "c": 3.955}, "sites": [["Y", "4i", 0, 0.1687, 0], ["Ni", "4j", 0, 0.3902, 0.5], ["Si", "4i", 0, 0.4438, 0], ["Si", "4j", 0, 0.0562, 0.5], ["Si", "4j", 0, 0.2824, 0.5]], "relaxed_in": "r²SCAN", "starting_structure": "a calculated one from the Materials Project", "slab": {"atoms": 40, "thickness_A": 10.3, "surface_cell": {"a": 5.57, "b": 11.36, "gamma": 97.2}}}, "ground_state": {"method": "r²SCAN", "program": "dft", "energy_above_hull_meV_per_atom": 0, "magnetic_order": "none"}, "run_times": {"this_property": ["The learned potential PET-OMat, first guess at the structure, which DFT may not use (10 atoms): 8 s on 4 vCPUs (AMD EPYC).", "The learned potential PET-OMat, screening and relaxations of candidate slabs, 3 runs (at most 112 atoms): from 30 s (1 face) to 3.9 min (14 faces) on 16 vCPUs, summing to 5.1 min.", "r²SCAN relaxation in a fixed cell, 3 runs (cell with vacuum): from 19 s (20 atoms, 49 k-points, 6 steps) to 60 s (40 atoms, 28 k-points, 5 steps) on 16 vCPUs (AMD EPYC), summing to 2.0 min.", "r²SCAN single point, 6 runs: from 24 s (20 atoms, 100 k-points, cell with vacuum) to 62 s (30 atoms, 84 k-points, cell with vacuum) on 16 vCPUs (AMD EPYC), summing to 3.8 min.", "Together these used 2.9 vCPU-hours.", "These runs were for 3 cuts of its faces together."]}}